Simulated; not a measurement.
{"formula": "SiPBr", "space_group": "Pmn2_1", "property": "orbital make-up of the electronic states", "method": {"name": "r²SCAN+rVV10, with Löwdin's projections of the states", "program": "our DFT code", "known_error": "In our tests on 61 crystals, our DFT code and VASP agreed within 0.05 eV on a centre and 1 point on a share nine times in ten, but another choice of orbitals often changes a share by 10 to 60% of itself, and typically moves a centre by 0.1 eV, or by 0.3 for an early metal's d and 0.7 for a metal's p."}, "notes": ["Our DFT code projects the states on free atoms' orbitals, made orthogonal by Löwdin's method, and our own script averages over energy, so counts and shares are approximate.", "A shell's centre is the mean energy of the middle 80% of its filled states, over all its element's atoms, and its marks are the means around their 10% and 90% points. Its count includes its share of the bonds, so a formally empty shell has one too.", "Energies are from the valence-band top, and states are counted down to −17 eV. A shell may have gaps between its marks, so its centre is a mean and needn't be a level. Weight in a distant band can pull a mark far out, and the centre too.", "The shares of the highest filled and the lowest empty state are means over any states that are degenerate with them. Those within 0.3 eV can differ, since a flatter band nearby can outweigh that state.", "These states are calculated without spin–orbit coupling, which would split Br 4p.", "The remaining notes are on the crystal's structure and ground state.", "The gap in r²SCAN+rVV10 is typically 20 to 30% too narrow, by our tests."], "caution": "Some of these results are doubtful; see the notes after them.", "structure": {"cell": {"a": 3.59, "b": 7.677, "c": 5.268}, "sites": [["Si", "2a", 0, 0.109, 0], ["P", "2a", 0, 0.8669, 0.2403], ["Br", "2a", 0, 0.3599, 0.2118]], "relaxed_in": "r²SCAN+rVV10", "starting_structure": "a calculated one from the Alexandria database"}, "values": {"filled_shells": {"Si 3p": {"electrons_per_atom": 2.3, "centre_eV": null, "lower_mark_eV": null, "upper_mark_eV": -1.6}, "P 3p": {"electrons_per_atom": 3.7, "centre_eV": -2.45, "lower_mark_eV": null, "upper_mark_eV": -0.3}, "Br 4p": {"electrons_per_atom": 5.3, "centre_eV": -2.26, "lower_mark_eV": -4.8, "upper_mark_eV": -0.5}}, "shares_within_0.3_eV_of_the_valence_band_top_percent": {"P 3p": 55, "Br 4p": 34, "Si 3p": 5, "the rest": 6}, "shares_within_0.3_eV_of_the_conduction_band_bottom_percent": {"Si 3p": 36, "P 3p": 21, "Br 4p": 1, "the rest": 41}, "shares_of_the_highest_filled_state_percent": {"Br 4p": 57, "P 3p": 36, "Si 3p": 4, "the rest": 3}, "shares_of_the_lowest_empty_state_percent": {"Si 3p": 39, "P 3p": 18, "Br 4p": 1, "the rest": 41}}, "ground_state": {"method": "r²SCAN+rVV10", "program": "our DFT code", "energy_above_hull_meV_per_atom": 13, "magnetic_order": "none"}, "notes_on_the_results": {"notes": ["Part of Si 3p lies far down, among the s bands, which pull its lower mark down to −12.2 eV, and can pull its centre too, which comes out at −5.07 eV, so neither is given as a value.", "Part of P 3p lies far down, among the s bands, which pull its lower mark down to −6.8 eV, so that isn't given as a value.", "The rest of the states lies in shells that aren't named, such as most elements' outer s, or in no orbital, as between the atoms. At the conduction-band bottom it is so large that the named shells are a poor description.", "The remaining notes are on the crystal's structure and ground state.", "The crystal's relaxation began in space group P2_1 with 6 atoms in the primitive cell, and ended within 0.03 Å of the higher symmetry of space group Pmn2_1."]}, "run_times": {"this_property": ["Our DFT code, r²SCAN+rVV10 single point with density of states (6 atoms, 140 k-points, 1,408-point k-mesh for the density of states): 24 s on 16 vCPUs (Intel Xeon)."]}}